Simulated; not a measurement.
{"material": "amorphous SiO₂/largely crystalline HfO₂ with an oxide layer of 50% Nb and 50% Sn", "family": "dipole layers between amorphous silica and largely crystalline hafnia", "design": {"dopant": "Sn", "codopant": "Nb", "share": 50}, "added_cations_1e14_per_cm2": {"Nb": 3.63, "Sn": 3.63}, "method": "Learned potentials made this structure. NEP89 quenched the two films, and PET-MAD relaxed them, and then, with every mass set to 25 u, melted the middle of the stack at 5000 K, held it at 3200 K for 4.5 ps, cooled it to 1400 K in 9 ps and then to 100 K, and relaxed it. r²SCAN at 500 eV (PAW, Γ point, dipole correction) then relaxed it for up to 12 steps, towards 0.12 eV/Å. Atoms tagged 0 stayed where the potentials put them, and those tagged 2 moved as one body. The undoped stacks' and crystalline oxides' values were calculated beforehand in the DFT code, with the same PAW files. A threshold shift is the vacuum step of a blank, which is the same stack with a layer of HfO₂, less this stack's.", "check_against_measurements": "This method missed its check: for six elements, differences between mean shifts were 0.32 V off, where 0.25 was allowed and predicting no change gives 0.44. That supports a large change's direction, and not its size. The other quantities are unchecked. No measured shift was compared for Nb. No measured shift was compared for Sn.", "limits": "There is no silicon channel, gate metal or fixed charge, and the layer was put at the interface by hand. The potentials have no explicit long-range electrostatics. PET-MAD's energies favour large dipoles more than r²SCAN's do, so it probably exaggerates differences between layers. The slab's free faces can set its gap. The melt's height is fixed by an assumed volume for each oxide, which the added thickness mostly repeats.", "note": "This is one small glass. Its step scatters from glass to glass by 0.6 to 1.2 V, depending on the layer, so only the mean of many is a prediction. A state's shares are as the DFT code divides it among the atoms, and another division would give other shares.", "zero_of_the_shifts": "The blank only adds HfO₂ to HfO₂, which should shift nothing, yet its vacuum step lies 0.26 ± 0.05 V from that of the stack with no layer, for an unknown cause. So the zero of these shifts is unsure by about that much, and those from the blank were mostly more negative than the measured ones. This layer's mean shift is negative from the blank and positive from the stack with no layer, so the calculation doesn't show which way it moves a threshold.", "threshold_shift_of_all_cells_V": {"mean": -0.095, "standard_error": 0.073, "cells": 119, "mean_from_the_stack_with_no_layer": 0.182}, "r2SCAN": {"vacuum_step_hafnia_less_silica_eV": -1.343, "slab_gap_eV": 3.102, "highest_filled_state_shares": {"O": 0.95, "Si": 0.0, "Hf": 0.04, "Sn": 0.0, "Nb": 0.01}, "lowest_empty_state_shares": {"O": 0.48, "Si": 0.01, "Hf": 0.07, "Sn": 0.21, "Nb": 0.23}, "threshold_shift_V": -0.216, "largest_force_left_eV_per_angstrom": 0.562, "dopants": {"Nb": {"effective_coordination_number": 5.18, "oxygen_bond_angstrom": 1.951, "share_of_its_oxygens_on_Si": 0.14, "share_of_its_oxygens_on_Hf": 0.76}, "Sn": {"effective_coordination_number": 4.84, "oxygen_bond_angstrom": 2.019, "share_of_its_oxygens_on_Si": 0.28, "share_of_its_oxygens_on_Hf": 0.67}}, "Si_O_Si_bridges": 44, "oxygens_on_one_Si": 8, "O_O_bonds": 0}, "structure_from_the_learned_potentials": {"cell_angstrom": [10.5, 10.5, 30.0], "elements": "O O Si O O O O Si Si O O Si O O O Si O O Si Si Si O O Si O O O Si O O Si Si O O O O O Si Si O O O Si Si O O Si O O Si O O O O O O O O O Si O Si Si O O O O Si Si O O Si O Hf O Hf O Hf Hf O O Hf Hf O O O O Hf O O O O O O O Hf O Hf O Hf O Hf O O Hf O O Hf O O O Hf O Hf O O O O O Hf O O O Hf O O O O Hf Hf O Hf Hf Hf O O O Hf O O O O O Hf Sn Nb O Sn O Sn O Nb O O O O O O Sn O O O O O O O O O Nb Nb", "tags": "01110100010100111001001000001100110001001010111011101010000110101111011111221112112122221122211211111212211122222222111112111212122112122221122211111111111111111111111111", "positions_angstrom": [[2.293, 9.936, 7.422], [8.0, 0.678, 10.053], [5.248, 7.689, 12.39], [2.788, 5.539, 10.847], [10.026, 10.475, 7.628], [9.609, 7.99, 12.123], [7.614, 9.796, 6.319], [3.198, 8.731, 6.828], [0.568, 2.601, 8.895], [3.938, 1.177, 12.826], [9.346, 1.275, 5.531], [4.341, 0.0, 11.814], [1.461, 1.271, 8.903], [9.196, 4.045, 5.662], [7.331, 4.513, 13.486], [6.618, 6.508, 9.969], [6.397, 7.341, 13.496], [6.15, 9.936, 8.474], [1.002, 10.329, 8.322], [7.665, 4.51, 11.897], [3.392, 6.002, 7.704], [3.493, 7.612, 7.981], [9.042, 5.397, 11.751], [0.441, 7.893, 6.028], [5.853, 1.203, 6.513], [0.282, 7.858, 7.669], [1.754, 5.787, 7.771], [6.083, 5.442, 6.97], [8.106, 7.166, 10.062], [3.088, 10.26, 10.824], [0.398, 6.431, 8.48], [9.341, 2.633, 6.451], [6.561, 5.186, 10.915], [3.544, 3.103, 11.053], [2.081, 8.043, 5.756], [0.166, 2.857, 7.353], [4.703, 9.292, 6.346], [2.981, 4.207, 9.989], [6.062, 10.117, 6.858], [10.09, 9.16, 5.446], [3.739, 3.501, 13.744], [6.029, 2.026, 8.973], [2.613, 6.514, 12.076], [9.2, 10.286, 6.222], [0.882, 9.432, 9.691], [1.534, 3.751, 9.463], [1.755, 9.391, 11.04], [9.614, 5.577, 7.884], [9.604, 1.301, 12.026], [3.092, 2.542, 12.548], [9.732, 2.619, 9.757], [6.267, 6.156, 8.413], [4.043, 6.678, 12.847], [4.55, 5.86, 6.503], [0.95, 9.865, 12.376], [10.116, 6.56, 5.516], [7.469, 5.895, 6.196], [5.995, 3.833, 6.974], [8.076, 2.392, 7.431], [6.454, 0.586, 9.611], [4.711, 9.184, 12.674], [9.087, 5.544, 6.307], [8.786, 1.881, 10.827], [3.85, 4.76, 8.674], [2.216, 7.905, 11.416], [1.567, 5.965, 13.168], [5.633, 7.533, 10.81], [10.305, 9.007, 13.205], [6.465, 2.39, 7.456], [7.756, 2.997, 11.387], [0.18, 6.599, 10.062], [9.37, 6.814, 11.025], [6.49, 4.642, 20.904], [8.017, 0.778, 20.41], [4.686, 0.466, 22.544], [8.178, 1.727, 24.123], [9.934, 9.815, 20.807], [1.21, 5.689, 20.378], [3.004, 2.985, 18.96], [6.424, 2.878, 24.552], [2.738, 9.782, 16.827], [8.257, 1.474, 16.727], [9.924, 4.313, 23.021], [9.961, 1.868, 20.379], [4.686, 5.715, 22.538], [9.931, 0.437, 24.497], [1.175, 0.471, 22.54], [4.68, 6.975, 24.12], [1.512, 2.413, 12.714], [6.426, 7.14, 20.914], [9.934, 8.128, 24.55], [8.182, 8.443, 22.737], [4.683, 8.442, 22.732], [7.093, 3.356, 16.505], [4.767, 4.168, 18.833], [4.679, 1.728, 24.123], [8.173, 4.617, 18.832], [4.856, 5.605, 20.382], [7.917, 9.719, 19.029], [8.324, 4.261, 15.144], [9.674, 0.052, 17.165], [1.176, 1.728, 24.122], [6.516, 0.561, 16.542], [1.175, 3.195, 22.73], [1.178, 6.978, 24.117], [5.591, 6.572, 18.64], [8.07, 7.311, 18.912], [2.124, 7.96, 17.777], [6.435, 0.437, 24.495], [4.678, 3.189, 22.728], [2.928, 5.686, 24.482], [9.931, 9.565, 23.024], [8.174, 5.721, 22.54], [2.927, 4.308, 23.018], [8.176, 3.194, 22.732], [1.17, 5.718, 22.537], [1.554, 4.446, 15.277], [3.036, 4.635, 20.826], [2.539, 6.859, 19.396], [9.75, 8.65, 19.013], [2.956, 1.866, 20.614], [2.928, 8.125, 24.548], [4.239, 1.26, 18.483], [4.63, 0.526, 20.385], [9.833, 4.566, 20.833], [6.429, 5.686, 24.496], [0.234, 7.638, 17.534], [6.428, 8.127, 24.554], [4.784, 10.315, 17.082], [6.434, 9.561, 23.026], [8.186, 0.47, 22.541], [1.268, 0.485, 20.399], [8.247, 5.891, 20.448], [6.427, 4.312, 23.022], [9.819, 3.068, 17.221], [9.926, 2.879, 24.55], [2.928, 0.436, 24.49], [8.18, 6.975, 24.124], [2.927, 2.877, 24.548], [1.13, 4.159, 19.04], [6.276, 1.656, 20.567], [1.181, 8.445, 22.726], [9.925, 5.687, 24.492], [2.932, 9.561, 23.023], [6.334, 4.818, 17.678], [3.313, 4.128, 15.452], [2.344, 6.763, 16.153], [1.098, 0.486, 16.968], [5.134, 8.52, 16.212], [5.819, 6.966, 15.337], [7.277, 5.944, 16.213], [9.701, 3.266, 19.024], [9.0, 2.358, 14.846], [4.767, 5.34, 15.963], [1.319, 1.3, 15.224], [8.172, 1.943, 18.705], [1.139, 9.568, 18.864], [5.62, 0.348, 10.939], [0.033, 1.412, 13.721], [4.973, 9.354, 18.839], [6.374, 9.692, 20.932], [1.419, 1.63, 18.562], [9.755, 5.635, 15.192], [10.134, 7.043, 20.279], [0.539, 8.091, 14.338], [2.915, 9.836, 20.92], [3.297, 2.977, 16.834], [9.548, 10.131, 14.044], [6.516, 8.327, 19.468], [0.934, 6.354, 14.938]]}, "structure_after_r2SCAN": {"cell_angstrom": [10.5, 10.5, 30.0], "elements": "O O Si O O O O Si Si O O Si O O O Si O O Si Si Si O O Si O O O Si O O Si Si O O O O O Si Si O O O Si Si O O Si O O Si O O O O O O O O O Si O Si Si O O O O Si Si O O Si O Hf O Hf O Hf Hf O O Hf Hf O O O O Hf O O O O O O O Hf O Hf O Hf O Hf O O Hf O O Hf O O O Hf O Hf O O O O O Hf O O O Hf O O O O Hf Hf O Hf Hf Hf O O O Hf O O O O O Hf Sn Nb O Sn O Sn O Nb O O O O O O Sn O O O O O O O O O Nb Nb", "tags": "01110100010100111001001000001100110001001010111011101010000110101111011111221112112122221122211211111212211122222222111112111212122112122221122211111111111111111111111111", "positions_angstrom": [[2.293, 9.936, 7.422], [8.033, 0.631, 9.883], [5.374, 7.628, 12.337], [2.875, 5.367, 10.954], [10.026, 10.475, 7.628], [9.684, 7.75, 12.231], [7.614, 9.796, 6.319], [3.198, 8.731, 6.828], [0.568, 2.601, 8.895], [4.073, 1.173, 12.785], [9.346, 1.275, 5.531], [4.451, -0.067, 11.837], [1.461, 1.271, 8.903], [9.196, 4.045, 5.662], [7.317, 4.392, 13.397], [6.644, 6.434, 9.961], [6.651, 7.156, 13.222], [6.15, 9.936, 8.474], [1.002, 10.329, 8.322], [7.687, 4.355, 11.806], [3.392, 6.002, 7.704], [3.493, 7.612, 7.981], [9.086, 5.2, 11.666], [0.441, 7.893, 6.028], [5.853, 1.203, 6.513], [0.282, 7.858, 7.669], [1.754, 5.787, 7.771], [6.083, 5.442, 6.97], [8.126, 7.088, 10.136], [3.15, 10.167, 10.913], [0.398, 6.431, 8.48], [9.341, 2.633, 6.451], [6.602, 5.041, 10.815], [3.67, 2.943, 10.832], [2.081, 8.043, 5.756], [0.166, 2.857, 7.353], [4.703, 9.292, 6.346], [3.013, 4.143, 9.95], [6.062, 10.117, 6.858], [10.09, 9.16, 5.446], [3.665, 3.61, 13.442], [6.029, 2.026, 8.973], [2.739, 6.428, 12.112], [9.2, 10.286, 6.222], [0.955, 9.415, 9.702], [1.539, 3.75, 9.454], [1.829, 9.265, 11.042], [9.614, 5.577, 7.884], [9.768, 0.928, 11.693], [3.208, 2.486, 12.346], [9.723, 2.663, 9.741], [6.267, 6.156, 8.413], [4.183, 6.637, 12.844], [4.55, 5.86, 6.503], [1.011, 9.631, 12.438], [10.116, 6.56, 5.516], [7.469, 5.895, 6.196], [5.995, 3.833, 6.974], [8.076, 2.392, 7.431], [6.462, 0.582, 9.581], [4.884, 9.132, 12.702], [9.087, 5.544, 6.307], [8.845, 1.748, 10.726], [3.85, 4.76, 8.674], [2.326, 7.776, 11.344], [1.708, 5.959, 13.23], [5.621, 7.456, 10.734], [10.361, 8.757, 13.316], [6.465, 2.39, 7.456], [7.843, 2.798, 11.454], [0.203, 6.561, 10.065], [9.402, 6.669, 11.052], [6.846, 3.984, 20.332], [8.382, 0.065, 19.805], [5.057, -0.248, 21.964], [8.549, 1.014, 23.543], [10.287, 9.09, 20.168], [1.563, 4.981, 19.826], [3.322, 2.324, 18.435], [6.795, 2.165, 23.972], [3.186, 9.13, 16.26], [8.701, 0.768, 16.033], [10.296, 3.6, 22.441], [10.322, 1.164, 19.825], [5.057, 5.002, 21.959], [10.302, -0.277, 23.918], [1.546, -0.243, 21.96], [5.051, 6.261, 23.541], [1.624, 2.281, 12.397], [6.825, 6.483, 20.378], [10.305, 7.415, 23.97], [8.553, 7.73, 22.157], [5.054, 7.729, 22.152], [7.471, 2.7, 16.025], [5.091, 3.475, 18.364], [5.05, 1.014, 23.544], [8.511, 3.888, 18.302], [5.167, 4.945, 19.849], [8.242, 9.016, 18.419], [8.625, 3.834, 14.798], [10.095, -0.746, 16.774], [1.547, 1.015, 23.542], [6.942, -0.07, 15.942], [1.546, 2.481, 22.151], [1.549, 6.265, 23.537], [5.905, 5.916, 18.15], [8.462, 6.633, 18.373], [2.808, 7.334, 17.401], [6.806, -0.276, 23.915], [5.049, 2.476, 22.149], [3.299, 4.972, 23.903], [10.302, 8.852, 22.444], [8.545, 5.007, 21.96], [3.298, 3.595, 22.438], [8.547, 2.48, 22.153], [1.541, 5.005, 21.957], [1.476, 4.19, 15.267], [3.378, 3.89, 20.277], [3.068, 6.145, 18.974], [10.109, 8.009, 18.4], [3.309, 1.138, 20.07], [3.3, 7.412, 23.969], [4.621, 0.648, 17.887], [5.003, -0.137, 19.811], [10.2, 3.872, 20.272], [6.8, 4.972, 23.916], [0.845, 6.88, 16.956], [6.8, 7.414, 23.974], [5.215, 9.69, 16.537], [6.805, 8.847, 22.446], [8.557, -0.243, 21.962], [1.665, -0.226, 19.828], [8.603, 5.19, 19.873], [6.798, 3.599, 22.443], [10.189, 2.403, 16.655], [10.297, 2.166, 23.97], [3.3, -0.277, 23.911], [8.551, 6.262, 23.545], [3.298, 2.164, 23.968], [1.474, 3.459, 18.497], [6.664, 0.97, 19.959], [1.552, 7.732, 22.147], [10.296, 4.973, 23.913], [3.303, 8.848, 22.444], [6.588, 4.086, 17.179], [3.318, 4.05, 15.237], [2.957, 6.061, 15.821], [1.493, -0.272, 16.417], [5.574, 7.82, 15.913], [6.224, 6.286, 14.928], [7.645, 5.367, 15.976], [10.029, 2.55, 18.457], [9.314, 2.039, 14.304], [5.198, 4.695, 15.638], [1.595, 0.75, 14.793], [8.59, 1.171, 18.064], [1.588, 8.8, 18.311], [5.708, 0.296, 10.942], [0.321, 1.083, 13.315], [5.271, 8.715, 18.327], [6.748, 9.005, 20.351], [1.804, 0.888, 18.007], [9.822, 5.443, 14.703], [10.565, 6.334, 19.612], [0.625, 7.976, 14.499], [3.297, 9.114, 20.341], [3.455, 2.667, 16.368], [9.552, 9.967, 14.017], [6.858, 7.621, 18.901], [0.992, 6.117, 15.029]]}, "run_times": ["melt and quench of 2 cells with the learned potential PET-MAD, 64 runs (170 atoms): 2,131 to 8,545 s each on 4 vCPUs (AMD EPYC, Intel Xeon).", "r²SCAN relaxation, 128 runs (170 atoms): 104 to 881 s each on 16 vCPUs (AMD EPYC, Intel Xeon).", "HSE06 single point, 3 runs (170 atoms): 659 to 1,040 s each on 16 vCPUs (AMD EPYC, Intel Xeon)."]}